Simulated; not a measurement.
{"formula": "C18H17N3O", "space_group": "P2_1", "property": "Bader charges", "method": {"name": "r²SCAN+rVV10, with Bader's analysis of the density", "program": "our DFT code", "known_error": "In our tests on over 100 crystals, our DFT code's and VASP's mean charges of an element differed by 0.01 e in the median, and by about 0.3 e at most, in perchlorates, where our DFT code's match a calculation with all the electrons."}, "notes": ["Sites are numbered by element in the order of the structure's list, and are given only where an element's atoms differ by 0.05 e or more.", "A Bader charge is not an oxidation state: in a salt it's usually smaller, and in an alloy it also counts how the atoms share the space.", "Our own script averages the atoms' charges, and gives any maximum of the density on a bond between two like atoms of a non-metal or metalloid to those atoms.", "The remaining notes are on the crystal's structure and ground state.", "In a crystal of molecules, the gap in r²SCAN+rVV10 was typically 35 to 45% narrower than by G₀W₀ in our tests."], "values": {"mean_charges_e": {"C": 0.14, "H": 0.1, "O": -1.28, "N": -1.0}, "charges_of_unlike_sites_e": {"C1": -0.05, "C2": -0.05, "C3": -0.05, "C4": -0.04, "C5": -0.03, "C6": 0.03, "C7": -0.05, "C8": -0.04, "C9": 0.02, "C10": -0.05, "C11": -0.03, "C12": -0.04, "C13": -0.01, "C14": 0.33, "C15": 0.02, "C16": -0.03, "C17": 0.63, "C18": 2.03, "H1": 0.04, "H2": 0.02, "H3": 0.03, "H4": 0.07, "H5": 0.05, "H6": 0.06, "H7": 0.02, "H8": 0.05, "H9": 0.05, "H10": 0.07, "H11": 0.02, "H12": 0.05, "H13": 0.07, "H14": 0.11, "H15": 0.01, "H16": 0.53, "H17": 0.45, "N1": -0.8, "N2": -0.87, "N3": -1.32}, "mean_basin_volumes_Å3": {"C": 10.0, "H": 6.3, "O": 16.8, "N": 14.5}}, "structure": {"cell": {"a": 7.765, "b": 6.849, "c": 13.663, "beta": 103.23}, "sites": [["C", "2a", 0.0242, 0.0077, 0.3232], ["C", "2a", 0.0767, 0.1821, 0.5813], ["C", "2a", 0.09, 0.6897, 0.3975], ["C", "2a", 0.1428, 0.5, 0.656], ["C", "2a", 0.1413, 0.8524, 0.3496], ["C", "2a", 0.1725, 0.6351, 0.1685], ["C", "2a", 0.1934, 0.3376, 0.6081], ["C", "2a", 0.1994, 0.7495, 0.9006], ["C", "2a", 0.2024, 0.5833, 0.0651], ["C", "2a", 0.229, 0.9088, 0.8437], ["C", "2a", 0.2362, 0.7582, 0.0053], ["C", "2a", 0.2992, 0.081, 0.8914], ["C", "2a", 0.3074, 0.9323, 0.053], ["C", "2a", 0.3215, 0.8501, 0.326], ["C", "2a", 0.3257, 0.7613, 0.2225], ["C", "2a", 0.3396, 0.0917, 0.9952], ["C", "2a", 0.3419, 0.9409, 0.1616], ["C", "2a", 0.4414, 0.1768, 0.3906], ["H", "2a", 0.0655, 0.1365, 0.2883], ["H", "2a", 0.0483, 0.7151, 0.1609], ["H", "2a", 0.0905, 0.4999, 0.0218], ["H", "2a", 0.1145, 0.0575, 0.5419], ["H", "2a", 0.1454, 0.6155, 0.8635], ["H", "2a", 0.1827, 0.5701, 0.4198], ["H", "2a", 0.1617, 0.5023, 0.2111], ["H", "2a", 0.1947, 0.9016, 0.7622], ["H", "2a", 0.2329, 0.6223, 0.6751], ["H", "2a", 0.3201, 0.3339, 0.5879], ["H", "2a", 0.318, 0.4868, 0.0756], ["H", "2a", 0.3197, 0.2069, 0.8472], ["H", "2a", 0.3975, 0.2226, 0.0334], ["H", "2a", 0.4119, 0.7745, 0.387], ["H", "2a", 0.4492, 0.6782, 0.2296], ["H", "2a", 0.4656, 0.9517, 0.5776], ["H", "2a", 0.4982, 0.3806, 0.2941], ["O", "2a", 0.4364, 0.1294, 0.4774], ["N", "2a", 0.3832, 0.0965, 0.2152], ["N", "2a", 0.3909, 0.0463, 0.3136], ["N", "2a", 0.4965, 0.3526, 0.3661]], "relaxed_in": "r²SCAN+rVV10", "starting_structure": "a measured one from the Crystallography Open Database"}, "ground_state": {"method": "r²SCAN+rVV10", "program": "our DFT code", "energy_above_hull_meV_per_atom": 168, "magnetic_order": "none"}, "run_times": {"this_property": ["Our DFT code, r²SCAN+rVV10 single point with Bader charges (78 atoms, 60 k-points): 34 s on 16 vCPUs (AMD EPYC)."]}}